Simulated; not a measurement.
{"formula": "NaCa2Si3O8(OH)", "space_group": "P-1", "property": "band gap", "method": {"name": "HSE06, without phonons or spin–orbit coupling, but for the values that name the coupling", "program": "dft"}, "notes": ["HSE06's band edges were sought on its k-mesh, at points where the ground state's bands lie at or near their edges, and where its own levels pointed to a narrower gap. So a place that symmetry doesn't fix is usually taken from those bands, and is only rough.", "Coordinates of k are in the reciprocal axes of the conventional cell."], "values": {"band_gap_eV": 6.76, "gap_type": "indirect", "valence_top_at": "near k = (0.22, 0.33, −0.29)", "conduction_bottom_at": "Γ", "least_direct_gap_eV": 6.79, "least_direct_gap_at": "Γ", "band_gap_with_spin_orbit_eV": 6.76}, "structure": {"cell": {"a": 7.027, "b": 7.033, "c": 7.971, "alpha": 102.44, "beta": 95.27, "gamma": 90.71}, "sites": [["Na", "2i", 0.1579, 0.2444, 0.4459], ["Ca", "2i", 0.3572, 0.9049, 0.1441], ["Ca", "2i", 0.3588, 0.4159, 0.1528], ["H", "2i", 0.032, 0.1354, 0.1639], ["Si", "2i", 0.1536, 0.5466, 0.784], ["Si", "2i", 0.1637, 0.0989, 0.7797], ["Si", "2i", 0.3552, 0.7645, 0.5486], ["O", "2i", 0.0405, 0.9946, 0.1858], ["O", "2i", 0.0431, 0.3464, 0.1808], ["O", "2i", 0.1137, 0.3085, 0.7346], ["O", "2i", 0.2256, 0.5895, 0.6022], ["O", "2i", 0.2263, 0.9644, 0.5986], ["O", "2i", 0.3224, 0.6038, 0.9388], ["O", "2i", 0.3267, 0.1125, 0.936], ["O", "2i", 0.3746, 0.7132, 0.3458], ["O", "2i", 0.4461, 0.2028, 0.3296]], "relaxed_in": "r²SCAN", "starting_structure": "a measured one from the Crystallography Open Database"}, "ground_state": {"method": "r²SCAN", "program": "dft", "energy_above_hull_meV_per_atom": 0, "band_gap_eV": 5.67, "magnetic_order": "none"}, "notes_on_the_results": {"notes": ["Spin–orbit coupling doesn't change the gap in r²SCAN on this structure, and so is taken not to change HSE06's."], "on_the_method": {"known_error": "In our tests on 19 crystals other than halides to which it gave over 6 eV, HSE06 missed the measured gap, mostly an edge of absorption, by 0.65 eV on average, and was usually too narrow."}}, "run_times": {"this_property": ["HSE06 single point with band energies (32 atoms, 18 k-points, bands at 8 k-points): 35 s on 16 vCPUs (AMD EPYC).", "r²SCAN+SOC single point with band energies (32 atoms, 24 k-points, with a search for the band edges over many further k-points): 30 s on 16 vCPUs (AMD EPYC).", "Together these used 17 vCPU-minutes.", "Of these, the runs added for a study of the band edges with spin–orbit coupling (methods run: r²SCAN+SOC) used 8.0 vCPU-minutes.", "A calculation may also rest on runs that weren't added for it."]}}